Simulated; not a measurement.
{"material": "amorphous Sn₅₄Al₂₄Zn₂₂ oxide", "nominal_atomic_percent": {"Al": 9.02, "O": 62.41, "Sn": 20.3, "Zn": 8.27}, "how_its_cells_were_made": "The learned potential PET-MAD-S 1.6 cooled 6 melts of about 99 atoms (starting temperature 3500 to 4000 K) at 77 to 88 K/ps, with its pressure corrected to DFT's, to 45% of their starting temperature, and then to 300 K in a few ps. VASP, in r²SCAN+rVV10 without spin, then relaxed each glass's atoms and volume at 0 K. Springs kept the hot anions from pairing. So fast a quench leaves more disorder than a real glass has, and the composition may really crystallise or unmix.", "cells": 6, "density": {"method": "The volume that VASP's r²SCAN+rVV10 gave after the learned potential's quench.", "known_error": "It was 4% from the measured density (root mean square) in 45 oxide glasses and dense films.", "g_per_cm3": 5.77}, "thermal_conductivity": {"method": "Calculated by the harmonic theory of Allen and Feldman, in r²SCAN+rVV10 without spin, by our plane-wave PAW DFT code. That relaxed each cell's atoms again at its volume, to 0.003 eV/Å, and found its force constants by perturbation theory, at 500 eV and Γ. They were interpolated to 4×4×4 wavevectors, with the long-ranged forces of the Born charges. A mode's diffusivity sums its couplings to the others by the heat flux, and we gave that sum's delta function a Gaussian's standard deviation of 1.2 meV, which is four spacings of the lower half of the modes. The modes have Bose–Einstein statistics, and the structure is frozen at every temperature. Anharmonicity, the long free paths of sound waves, any electrons' heat and a film's interfaces are left out.", "known_error": "It usually reads low, and it failed its check on films. For about 55 bulk oxide glasses at room temperature, it gave a median 0.8 of the measured value, and 0.65 to 1.1 for eight in ten. About a quarter of those were measured as diffusivities, which we multiplied by our own heat capacities. For 19 oxide and nitride films the median was 0.8 too, but that range was 0.5 to 1.6, and it predicted the changes between one laboratory's films no better than assuming none. In–Zn and In–Ga–Zn oxides read 0.45 to 0.75, and no oxide of Hf or Zr could be checked. Other temperatures are nearly unchecked, and the cold values can be much lower still, as Si₃N₄'s was at 100 K.", "numerical_tests": "In tests on three to fourteen oxide cells each, other k-points, a higher cutoff or HSE06 moved the value at 300 K by under 2%. Twice the atoms moved Al₂O₃'s by 2%, and SiO₂'s by −1 ± 8%. VASP's force constants, with our own sum, agreed within 3% in two cells.", "at_300_k_w_per_m_k": 0.817, "its_standard_error_over_the_cells": 0.02, "by_cell_at_300_k_w_per_m_k": {"1": 0.883, "2": 0.832, "3": 0.855, "4": 0.808, "5": 0.752, "6": 0.772}, "thermal_diffusivity_at_300_k_mm2_per_s": 0.323, "by_temperature_w_per_m_k": {"100 K": 0.418, "150 K": 0.571, "200 K": 0.681, "250 K": 0.76, "300 K": 0.817, "400 K": 0.888, "500 K": 0.927, "600 K": 0.951}}, "minimum_thermal_conductivity": {"method": "Cahill and Pohl's formula, for comparison, with the speeds of sound from Voigt's averages of VASP's r²SCAN+rVV10 elastic constants. For those a learned potential proposed how the ions follow a strain.", "known_error": "For about 75 oxides and nitrides, the value at 300 K was a median 1.0 times the measured one, and 0.7 to 1.6 for eight in ten. Such cells' Young's moduli average about a fifth under the measured ones, so the speeds are probably a tenth low.", "longitudinal_and_transverse_speeds_km_per_s": [5.64, 2.91], "at_300_k_w_per_m_k": 1.1, "at_high_temperature_w_per_m_k": 1.2}, "thermodynamics": {"method": "Our harmonic sums over the same r²SCAN+rVV10 modes of our DFT code, at constant volume.", "known_error": "They weren't checked against measurements. They leave out anharmonicity, expansion, the glass transition and the configurational entropy.", "heat_capacity_j_per_g_k": {"100 K": 0.175, "150 K": 0.266, "200 K": 0.34, "250 K": 0.396, "300 K": 0.439, "400 K": 0.494, "500 K": 0.525, "600 K": 0.545}, "vibrational_entropy_at_300_k_j_per_k_and_mole_of_atoms": 18.8, "zero_point_energy_mev_per_atom": 71.9}, "vibrations": {"method": "Our sums over the same harmonic r²SCAN+rVV10 modes and Allen–Feldman diffusivities of our DFT code, with the cells pooled. A participation ratio is 1 where all atoms share a mode's energy equally.", "known_error": "They weren't checked against measurements. In four cells of various glasses, VASP's wavenumbers agreed within about 5 cm⁻¹ (root mean square). So small a cell describes the lowest band poorly, and overstates a localised mode's participation ratio.", "columns": ["per cent of the modes", "their mean diffusivity in mm²/s", "per cent of the conductivity at 300 K", "their mean participation ratio at Γ", "per cent of the infrared intensity at Γ, by the Born charges of every cell"], "by_wavenumber_per_cm": {"0 to 50": [1.2, 1.043, 5.1, 0.1, 0.1], "50 to 100": [6.7, 0.496, 13.8, 0.23, 1.1], "100 to 150": [9.5, 0.426, 16.4, 0.28, 1.9], "150 to 200": [8.8, 0.399, 14.0, 0.35, 3.9], "200 to 250": [8.4, 0.335, 10.7, 0.39, 4.7], "250 to 300": [7.5, 0.281, 7.7, 0.39, 6.5], "300 to 350": [6.8, 0.241, 5.7, 0.36, 7.0], "350 to 400": [6.1, 0.223, 4.4, 0.32, 7.9], "400 to 450": [6.4, 0.242, 4.6, 0.3, 9.2], "450 to 500": [6.2, 0.243, 4.2, 0.29, 10.1], "500 to 550": [6.0, 0.253, 3.9, 0.28, 10.7], "550 to 600": [5.7, 0.235, 3.1, 0.26, 9.1], "600 to 650": [5.0, 0.22, 2.3, 0.24, 7.9], "650 to 700": [4.9, 0.201, 1.9, 0.21, 6.4], "700 to 750": [4.3, 0.162, 1.2, 0.16, 5.2], "750 to 800": [3.7, 0.133, 0.7, 0.12, 3.4], "800 to 850": [1.8, 0.103, 0.2, 0.08, 2.4], "850 to 900": [0.8, 0.062, 0.1, 0.04, 1.8], "900 to 950": [0.3, 0.034, 0.0, 0.02, 0.4]}}, "dielectric_response": {"method": "Perturbation theory in r²SCAN+rVV10 by our DFT code, on a shifted 2×2×2 mesh, with the ions' part from the harmonic modes at Γ. One soft mode can dominate that part in a cell, so these are medians over every cell.", "known_error": "These weren't themselves checked against measurements. In 356 oxide cells both constants were a median 2% above those of a method in VASP, whose static constant erred by about 25% against measured oxides. That one was 1.6 to 1.8 times too high for five of nine films with much La or Zr, and only 0.4 to 0.6 of the four highest measured constants, those of Nb₂O₅, SrTa₂O₆, LaLuO₃ and a bismuth borate.", "electronic_dielectric_constant": 3.9, "static_dielectric_constant": 13.9, "mean_born_charges_e": {"Al": 2.93, "O": -2.01, "Sn": 4.0, "Zn": 2.18}}, "run_times": ["r²SCAN+rVV10 relaxation, perturbation theory with a field and Allen–Feldman sums in our DFT code, 6 runs (96 to 101 atoms): 444 to 567 s each on 16 vCPUs (AMD EPYC)."]}